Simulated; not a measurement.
{"formula": "C10H7Cl2NO", "space_group": "P-1", "property": "band gap under pressure", "method": {"name": "r²SCAN+rVV10, from cells of slightly less and more volume with the shape and atoms relaxed, at 0 K", "program": "dft", "known_error": "In our tests of r²SCAN on nine mostly stiff crystals without moments, the gap's dE/d ln V was on average 1.0 eV from the measured one and its dE/dP 7 meV per GPa, though a soft crystal's error per GPa can be many times that."}, "notes": ["Its molecules, chains or layers are only weakly bound to one another, so the modulus, and any slope per GPa, is rough.", "The remaining notes are on the crystal's structure and ground state.", "In a crystal of molecules, the gap in r²SCAN+rVV10 was typically 35 to 45% narrower than by G₀W₀ in our tests."], "structure": {"cell": {"a": 7.173, "b": 8.768, "c": 8.866, "alpha": 115.48, "beta": 102.98, "gamma": 104.95}, "sites": [["C", "2i", 0.2034, 0.4278, 0.2781], ["C", "2i", 0.2116, 0.7872, 0.1729], ["C", "2i", 0.2121, 0.698, 0.2732], ["C", "2i", 0.2306, 0.9657, 0.2506], ["C", "2i", 0.229, 0.7888, 0.4504], ["C", "2i", 0.2497, 0.0642, 0.4318], ["C", "2i", 0.2475, 0.9729, 0.5319], ["C", "2i", 0.2671, 0.0803, 0.7126], ["C", "2i", 0.2895, 0.331, 0.6698], ["C", "2i", 0.2875, 0.2599, 0.7847], ["H", "2i", 0.0744, 0.4153, 0.3244], ["H", "2i", 0.188, 0.2914, 0.182], ["H", "2i", 0.1975, 0.7098, 0.0345], ["H", "2i", 0.2336, 0.037, 0.1767], ["H", "2i", 0.2308, 0.7227, 0.529], ["H", "2i", 0.3002, 0.3429, 0.9218], ["H", "2i", 0.3517, 0.4983, 0.3937], ["O", "2i", 0.1971, 0.5233, 0.1821], ["N", "2i", 0.2716, 0.2424, 0.5031], ["Cl", "2i", 0.2674, 0.9853, 0.8477], ["Cl", "2i", 0.3225, 0.5618, 0.7597]], "relaxed_in": "r²SCAN+rVV10", "starting_structure": "a measured one from the Crystallography Open Database"}, "values": {"gap_slope_with_pressure_meV_per_GPa": -159, "gap_slope_with_log_volume_eV": 1.98, "least_direct_gap_slope_with_log_volume_eV": 1.69, "hydrostatic_bulk_modulus_GPa": 12.4}, "ground_state": {"method": "r²SCAN+rVV10", "program": "dft", "energy_above_hull_meV_per_atom": 309, "band_gap_eV": 2.59, "magnetic_order": "none"}, "notes_on_the_results": {"notes": ["With 2% less and more volume (steps of 0.02 in ln V), and the shape and atoms relaxed, the pressure changes by +0.27 and −0.23 GPa, which is a bulk modulus of 12.4 GPa. Each 1% of volume changes a by 0.40%, b by 0.24% and c by 0.38%, and the angles too.", "The r²SCAN+rVV10 gap changes by −40 meV when squeezed and by +39 meV when stretched, so dE/d ln V is 1.98 eV and dE/dP is −159.2 meV per GPa.", "The least direct gap changes by −35 meV when squeezed and by +33 meV when stretched, so its dE/d ln V is 1.69 eV and its dE/dP is −136.2 meV per GPa.", "The remaining notes are on the crystal's structure and ground state.", "Its volume ends 7% smaller than in the measured structure from which it began. The calculation leaves out thermal and zero-point expansion."]}, "run_times": {"this_property": ["r²SCAN+rVV10 relaxation in a fixed cell, 11 runs (42 atoms, 96 k-points): from 14 s (1 step) to 74 s (8 steps) on 16 vCPUs, summing to 8.3 min.", "r²SCAN+rVV10 single point with band energies, 3 runs (42 atoms, 36 k-points, bands at 56 k-points): 9 to 17 s each on 16 vCPUs (AMD EPYC), summing to 39 s.", "Together these used 2.4 vCPU-hours."]}}